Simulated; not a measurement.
{"formula": "PbBe2(PO4)2", "space_group": "P2_1/c", "property": "effective masses", "method": {"name": "r²SCAN without spin–orbit coupling or phonons, as the bare bands' conductivity masses, averaged over each edge's carriers at 300 K", "program": "The DFT code and BoltzTraP2 26.3.1"}, "notes": ["A carrier's mass is the harmonic mean over directions.", "The distance to the next band is the least at one k-point, among the states within 0.1 eV of the edge.", "Spin–orbit coupling on its heavy atoms can change the masses markedly.", "Coordinates of k are in the reciprocal axes of the conventional cell.", "The remaining notes are on the crystal's structure and ground state.", "The gap in r²SCAN is typically 20 to 30% too narrow, by our tests.", "With spin–orbit coupling a gap in r²SCAN is usually too narrow, so it needn't be nearer the real one than the gap without."], "caution": "Some of these results are doubtful; see the notes after them.", "values": {"electron_mass_mₑ": 2.9, "electron_masses_by_direction_mₑ": {"at 13° from the normal to the ab plane": 1.9, "at 13° from a": 3.5, "along b": 4.6}, "electron_density_of_states_mass_mₑ": 2.7, "effective_density_of_conduction_states_at_300_K_per_cm3": 1.1e+20, "conduction_bottom_at": "zone-boundary point k = (0.5, 0, 0)", "distance_to_the_next_conduction_band_eV": 0.03, "hole_mass_mₑ": 8.3, "hole_masses_by_direction_mₑ": {"along b": 5.3, "at 3° from [101]": 7.5, "at 6° from [10−1]": 25}, "hole_density_of_states_mass_mₑ": 14, "effective_density_of_valence_states_at_300_K_per_cm3": 1.3e+21, "valence_top_at": "near k = (0.3, 0.33, 0.03)", "distance_to_the_next_valence_band_eV": 0.0}, "structure": {"cell": {"a": 8.082, "b": 9.048, "c": 8.42, "beta": 90.11}, "sites": [["Pb", "4e", 0.2437, 0.0924, 0.3941], ["Be", "4e", 0.0717, 0.0825, 0.7736], ["Be", "4e", 0.4241, 0.6932, 0.4349], ["P", "4e", 0.0658, 0.6958, 0.4317], ["P", "4e", 0.4364, 0.0871, 0.7692], ["O", "4e", 0.0181, 0.5871, 0.2977], ["O", "4e", 0.0473, 0.6442, 0.8688], ["O", "4e", 0.0618, 0.1794, 0.9331], ["O", "4e", 0.2389, 0.6669, 0.4934], ["O", "4e", 0.2587, 0.1014, 0.701], ["O", "4e", 0.4443, 0.1842, 0.9177], ["O", "4e", 0.4457, 0.6405, 0.8623], ["O", "4e", 0.4846, 0.5729, 0.3029]], "relaxed_in": "r²SCAN", "starting_structure": "a calculated one from the Materials Project"}, "ground_state": {"method": "r²SCAN", "program": "dft", "energy_above_hull_meV_per_atom": 0, "magnetic_order": "none"}, "notes_on_the_results": {"notes": ["HSE06 puts the valence top at zone-boundary point k = (0.5, 0.5, 0), so the holes' masses may differ from these.", "The remaining notes are on the crystal's structure and ground state.", "The ground state's band edges weren't searched for again with spin–orbit coupling, so its gap with that may be too wide."], "on_the_method": {"known_error": "We have no test on bands as narrow as its holes', whose masses depend strongly on the functional, and whose real carriers often hop as small polarons."}}, "run_times": {"this_property": ["r²SCAN single point with band energies, 7 runs (52 atoms, 3×3×3 k-mesh): from 12 s (bands at 5 k-points) to 80 s (bands at 320 k-points) on 16 vCPUs (AMD EPYC), summing to 5.4 min.", "BoltzTraP2, band interpolation and Boltzmann transport (52 atoms, 14 bands, 476 irreducible k-points): 20 s on 4 vCPUs (AMD EPYC).", "Together these used 88 vCPU-minutes."]}}